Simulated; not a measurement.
{"formula": "MgAu5Ga", "space_group": "P4/mmm", "property": "Bader charges", "method": {"name": "r²SCAN, with Bader's analysis of the density", "program": "our DFT code", "known_error": "In our tests on over 100 crystals, our DFT code's and VASP's mean charges of an element differed by 0.01 e in the median, and by about 0.3 e at most, in perchlorates, where our DFT code's match a calculation with all the electrons."}, "notes": ["A Bader charge is not an oxidation state: in a salt it's usually smaller, and in an alloy it also counts how the atoms share the space.", "Our own script averages the atoms' charges, and gives any maximum of the density on a bond between two like atoms of a non-metal or metalloid to those atoms.", "Electrons between the atoms, as in an electride, count as an atom's unless the density has a maximum there.", "The values leave out spin–orbit coupling."], "caution": "The crystal's structure or ground state is in some doubt; see the notes after the results.", "structure": {"cell": {"a": 4.182, "c": 7.216}, "sites": [["Mg", "1a", 0, 0, 0], ["Au", "1c", 0.5, 0.5, 0], ["Au", "4i", 0, 0.5, 0.2806], ["Ga", "1b", 0, 0, 0.5]], "relaxed_in": "r²SCAN", "starting_structure": "a calculated one from the Alexandria database"}, "values": {"mean_charges_e": {"Mg": 1.65, "Au": -0.48, "Ga": 0.77}, "mean_basin_volumes_Å3": {"Mg": 5.7, "Au": 21.8, "Ga": 11.7}}, "ground_state": {"method": "r²SCAN", "program": "our DFT code", "energy_above_hull_meV_per_atom": 61, "magnetic_order": "none"}, "notes_on_the_results": {"notes": ["The remaining notes are on the crystal's structure and ground state.", "Another structure of this formula, one from Alexandria in space group P4/mmm too but with its atoms arranged differently, lies 39 meV per atom below the crystal."]}, "run_times": {"this_property": ["Our DFT code, r²SCAN single point with Bader charges (7 atoms, 720 k-points): 21 s on 4 vCPUs (Intel Xeon)."]}}